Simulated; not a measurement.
{"formula": "Ag3Sc(AsO4)2", "space_group": "C2/m", "property": "effective masses", "method": {"name": "r²SCAN without spin–orbit coupling or phonons, as the bare bands' conductivity masses, averaged over each edge's carriers at 300 K", "program": "The DFT code and BoltzTraP2 26.3.1"}, "notes": ["A carrier's mass is the harmonic mean over directions.", "The distance to the next band is the least at one k-point, among the states within 0.1 eV of the edge.", "Coordinates of k are in the reciprocal axes of the conventional cell.", "The remaining notes are on the crystal's structure and ground state.", "r²SCAN puts Cu's and Ag's filled d levels too high, so such a compound's gap is typically 0.8 to 1.5 eV too narrow, and can close."], "caution": "Some of these results are doubtful; see the notes after them.", "structure": {"cell": {"a": 9.068, "b": 5.736, "c": 7.207, "beta": 94.28}, "sites": [["Ag", "2a", 0, 0, 0], ["Ag", "4i", 0.3265, 0, 0.8006], ["Sc", "2c", 0, 0, 0.5], ["As", "4i", 0.3407, 0, 0.2904], ["O", "4i", 0.2281, 0, 0.4659], ["O", "4i", 0.2403, 0, 0.0852], ["O", "8j", 0.0442, 0.2647, 0.7003]], "relaxed_in": "r²SCAN", "starting_structure": "a calculated one, made by putting other elements into a structure from the Materials Project or the Crystallography Open Database and relaxing it with the learned potential PET-OMat"}, "values": {"electron_mass_mₑ": 0.4, "electron_masses_by_direction_mₑ": {"at 11° from c": 0.35, "at 11° from the normal to the bc plane": 0.38, "along b": 0.49}, "electron_density_of_states_mass_mₑ": 0.39, "effective_density_of_conduction_states_at_300_K_per_cm3": 6.2e+18, "conduction_bottom_at": "Γ", "distance_to_the_next_conduction_band_eV": 2.42, "hole_mass_mₑ": 6.0, "hole_masses_by_direction_mₑ": {"at 6° from the normal to the ab plane": 2.8, "along b": 11, "at 6° from a": 21}, "hole_density_of_states_mass_mₑ": 9.9, "effective_density_of_valence_states_at_300_K_per_cm3": 7.8e+20, "valence_top_at": "zone-boundary point k = (0.5, 0.5, −0.5)", "distance_to_the_next_valence_band_eV": 0.53}, "ground_state": {"method": "r²SCAN", "program": "dft", "energy_above_hull_meV_per_atom": 17, "magnetic_order": "none"}, "notes_on_the_results": {"notes": ["The gap of these bands, 1.43 eV, is well under HSE06's with spin–orbit coupling, 2.61, so their edges may be other states than the real ones, or have other shapes."], "on_the_method": {"known_error": "We have no test on bands as narrow as its holes', whose masses depend strongly on the functional, and whose real carriers often hop as small polarons."}}, "run_times": {"this_property": ["r²SCAN single point with band energies, 5 runs (14 atoms, 48 k-points): from 7 s (bands at 82 k-points) to 15 s (bands at 320 k-points) on 16 vCPUs (AMD EPYC), summing to 55 s.", "BoltzTraP2, band interpolation and Boltzmann transport (14 atoms, 2 bands, 456 irreducible k-points): 5 s on 4 vCPUs (AMD EPYC).", "Together these used 15 vCPU-minutes."]}}